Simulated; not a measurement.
{"formula": "U4Al7Si5", "space_group": "I4/mmm", "property": "altermagnetism and spin splitting", "method": {"name": "r²SCAN", "program": "dft", "known_error": "Its classing of a given order agreed with a second analysis for all 137 antiferromagnets in our tests, so it is as sure as the calculated order and structure."}, "notes": ["These values belong to the calculated collinear order, which may well not be the real one, and another order would have others.", "The values leave out spin–orbit coupling.", "The remaining notes are on the crystal's structure and ground state.", "A partly filled 5f shell has several states in r²SCAN, and a calculation can end in one that is up to 0.1 eV per atom above the lowest, with another gap and another ranking of the magnetic orders. In our tests, r²SCAN's volumes for metals with moments on uranium ran from 4% too small to 7% too large.", "The moments on uranium are the spins alone, without the orbital moment, which opposes the spin and is usually as large or larger. The real moments on uranium, and their order, may be quite different, and in many such metals they vanish.", "DFT can miss strong correlation in the 5f bands of uranium, so the real states at the Fermi level may be quite different.", "r²SCAN can give a metal moments that are too large, or that the real one lacks, and can choose the wrong order."], "structure": {"cell": {"a": 8.375, "c": 16.698}, "sites": [["U", "16m", 0.2442, 0.2442, 0.1169], ["Al", "4e", 0, 0, 0.3751], ["Al", "8g", 0, 0.5, 0.1267], ["Al", "16n", 0, 0.2465, 0.2533], ["Si", "4e", 0, 0, 0.144], ["Si", "8i", 0.2848, 0, 0], ["Si", "8j", 0.2359, 0.5, 0]], "relaxed_in": "r²SCAN", "starting_structure": "a measured one from the Crystallography Open Database"}, "values": {"is_altermagnet": false, "largest_spin_moment_within_a_sphere_μB": 1.94, "best_other_order_less_best_altermagnet_meV_per_magnetic_atom": -23}, "ground_state": {"method": "r²SCAN", "program": "dft", "energy_above_hull_meV_per_atom": 3, "magnetic_order": "antiferromagnetic"}, "notes_on_the_results": {"notes": ["In the calculated order, spins are opposed in all of the U–U pairs at 3.90 Å and in all at 4.09 Å. The real crystal's pattern can be another.", "It isn't an altermagnet, since an inversion takes one spin's atoms to the other's, which makes the two spins' bands the same at every k-point. Of the orders that were searched, the best altermagnet lies 23 meV per U higher. That compares the best order of each sort on the structure and k-points of the search's rougher runs, and so leaves out what each gains by relaxing."]}}